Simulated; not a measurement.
{"formula": "Ti3GaC", "space_group": "Cmcm", "property": "surface energy and work function", "of": {"face": "(0 1 0)", "terminations": ["2 Ga, with 2 Ti at 1.31 Å beneath it as cut", "2 Ti, with Ti at 0.94 Å beneath it as cut"]}, "method": {"name": "r²SCAN on a slab", "program": "dft", "known_error": "In our r²SCAN tests, work functions were 0.2 eV too low on average and up to 0.7 (37 faces of 16 crystals), and five elements' mean surface energies within 21% of measurement; compounds' are untested."}, "notes": ["The surface stress is rough: in our test on one face of a metal, it went from 0.8 to 1.9 N/m with the mesh and the thickness.", "The cut breaks 34.2 Ti–Ga (2.70 to 3.10 Å) and 15.2 Ti–Ti (3.12 Å) bonds per nm², for the two new faces together.", "The slab's two sides differ, so its energy and stress are their means, and any pair of numbers is in the order of the terminations.", "The slab is bare and stoichiometric. A learned potential (PET-OMat) chose its cut and starting positions, from which r²SCAN relaxed it, with its middle held. A reconstruction may have been missed, and no other thickness was tried."], "values": {"mean_surface_energy_J_per_m2": 2.27, "work_function_eV": [4.47, 3.72], "mean_tensile_surface_stress_averaged_over_directions_N_per_m": 1.4, "outer_atoms_move_out_from_slab_middle_A": [{"Ga": {"least": -0.18, "greatest": -0.01}}, {"Ti": -0.1}]}, "structure": {"cell": {"a": 3.132, "b": 10.676, "c": 8.406}, "sites": [["Ti", "4c", 0, 0.0394, 0.25], ["Ti", "8f", 0, 0.3723, 0.0406], ["Ga", "4c", 0, 0.7489, 0.25], ["C", "4a", 0, 0, 0]], "relaxed_in": "r²SCAN", "starting_structure": "a calculated one from the Open Quantum Materials Database", "slab": {"atoms": 30, "thickness_A": 16.0, "surface_cell": {"a": 3.13, "b": 8.41, "gamma": 90.0}}}, "ground_state": {"method": "r²SCAN", "program": "dft", "energy_above_hull_meV_per_atom": 0, "magnetic_order": "none"}, "notes_on_the_results": {"notes": ["Another cut of this face gives 2.17 J/m²."]}, "run_times": {"this_property": ["The learned potential PET-OMat, first guess at the structure, which DFT may not use (10 atoms): 7 s on 4 vCPUs (Intel Xeon).", "The learned potential PET-OMat, screening and relaxations of candidate slabs, 3 runs (at most 112 atoms): from 44 s (1 face) to 5.5 min (14 faces) on 16 vCPUs (AMD EPYC), summing to 7.7 min.", "r²SCAN relaxation in a fixed cell, 2 runs (cell with vacuum): 58 s (20 atoms, 84 k-points, 5 steps) and 88 s (30 atoms, 60 k-points, 6 steps) on 16 vCPUs (Intel Xeon).", "r²SCAN relaxation in a fixed cell (30 atoms, 60 k-points, cell with vacuum, 5 steps): 4 s on one H100 GPU.", "r²SCAN relaxation in a fixed cell (30 atoms, 48 k-points, cell with vacuum, 5 steps): 2.9 min on 4 vCPUs (AMD EPYC 9R45).", "r²SCAN single point, 3 runs: from 32 s (10 atoms, 1,638 k-points) to 5.2 min (30 atoms, 126 k-points, cell with vacuum) on 4 vCPUs, summing to 10 min.", "r²SCAN single point, 4 runs: from 13 s (10 atoms, 1,440 k-points) to 93 s (30 atoms, 108 k-points, cell with vacuum) on 16 vCPUs (AMD EPYC), summing to 2.8 min.", "r²SCAN relaxation in a fixed cell (30 atoms, 48 k-points, cell with vacuum, 6 steps): 83 s on 16 vCPUs (AMD EPYC).", "r²SCAN single point (30 atoms, 108 k-points, cell with vacuum): 93 s on 16 vCPUs (AMD EPYC).", "Together these used 5.1 vCPU-hours and 4 s of an H100.", "These runs were for 5 cuts of its faces together."]}}